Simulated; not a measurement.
{"formula": "Sr4AuN", "space_group": "I4_1/a", "property": "optical response and colour of a metal", "method": {"name": "r²SCAN", "program": "dft", "known_error": "In our tests on 21 metals, its reflectance near 633 nm missed the measured one by 4 percentage points in the median, but by 19 to 28 in copper, TiN and AuAl₂, and in an earlier test by 38 in VN."}, "notes": ["The spectrum is that of independent particles, without local fields or spin–orbit coupling. The free electrons' damping isn't calculated, but taken as 0.1 eV. The transitions between bands are smeared by 0.1 eV, and their lifetimes, which would smooth peaks and dips, are left out.", "A reflectance is a flat surface's at normal incidence, and the colour is that of its mirror reflection in daylight. They and ε are means over polarisations. The film is free-standing and has that mean ε, and the sunlight is AM1.5G. The sphere is far smaller than the wavelength, and a value for a range is a mean over photon energy.", "The lowest plasmon is taken as the first energy at which ε₁ rises through zero with an ε₂ under 2, or under 5 if that zero is sharp."], "values": {"unscreened_plasma_energy_of_free_electrons_eV": 1.56, "least_unscreened_plasma_energy_over_polarisations_eV": 1.19, "polarisation_of_plasmon_and_onset": "across c", "lowest_plasmon_eV": null, "interband_onset_eV": null, "reflectance_percent": {"450 nm": 32, "550 nm": 33, "633 nm": 42, "650 nm": 43}, "permittivity_at_633_nm": {"ε1": -1.7, "ε2": 6.1}, "interband_ε2": {"0.5 eV": 33, "0.75 eV": 29, "1 eV": 23, "1.25 eV": 8.6, "1.5 eV": 7.1, "2 eV": 5.7, "3 eV": 5.0, "5 eV": 3.1}, "plasmonic_quality_−ε1/ε2_at_633_nm": 0.28, "colour_CIELAB": {"L*": 65, "a*": 5, "b*": 3, "C*": 6}, "sunlight_absorbed_by_an_opaque_piece_percent": 54, "daylight_through_a_10_nm_film_percent": 58, "width_of_hyperbolic_range_eV": 0.0, "absorption_of_a_small_sphere_in_water_um2_per_um3": {"400 to 700 nm": 35, "700 to 1350 nm": 15}, "mean_interband_ε2_from_800_to_2500_nm": 19}, "structure": {"origin_choice": 2, "cell": {"a": 7.193, "c": 15.477}, "sites": [["Sr", "16f", 0.1562, 0.0038, 0.7036], ["Au", "4a", 0, 0.25, 0.125], ["N", "4b", 0, 0.25, 0.625]], "relaxed_in": "r²SCAN", "starting_structure": "a calculated one from the Alexandria database"}, "ground_state": {"method": "r²SCAN", "program": "dft", "energy_above_hull_meV_per_atom": 102, "magnetic_order": "none"}, "notes_on_the_results": {"notes": ["The free electrons' plasma energy is 1.56 eV (1.7 across c and 1.2 along c). The plasmon is given for light polarised across c, where the crystal conducts best. That polarisation's ε₁ first rises through zero at 1.60 eV, but with an ε₂ of 7.9 that is too damped to count as a plasmon. That polarisation has no plasmon up to 23 eV. By axis, the lowest plasmons are: none under 8 eV (a zero at 1.60 eV is too damped) across c and 4.53 eV (a zero at 0.22 eV is too damped) along c.", "Up to 8 eV, the mean ε₂ of the transitions between bands has local peaks of 4.0 at 4.3 eV and 3.5 at 5.3 eV. For light polarised across c, the ε₂ of the transitions between bands is already over 1 at 0.3 eV, the lowest energy that is looked at, so no onset is given.", "Between 0.5 and 5 eV, a small sphere of it in water absorbs with its most prominent peak at 3.17 eV, where its cross-section for each volume is 55 μm² per μm³ and ε is −0.72 + 4.2i. The sphere's plasmon needs ε₁ near −3.5 and a small ε₂.", "From 0.3 eV, the lowest energy that is looked at, to 0.88 eV, ε₁ is negative for one polarisation and positive for another, and that is the widest of several such stretches. But to count as hyperbolic it has to be larger in size than ε₂ in both, and no such range is 0.05 eV wide. Within that stretch it comes nearest at 0.58 eV, where ε is −20 + 30i across c and 20 + 34i along c."]}, "run_times": {"this_property": ["r²SCAN single point with independent-particle optics (12 atoms, 144 k-points, 36-point k-mesh for the optics, 212 bands, k·p interpolation between the k-points): 2.2 min on 4 vCPUs (Intel Xeon)."]}}